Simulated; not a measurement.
{"formula": "Ca4Zn3Si", "space_group": "Pmm2", "property": "plasma frequency and Fermi velocity", "method": {"name": "r²SCAN", "program": "The DFT code and BoltzTraP2 26.3.1", "known_error": "In our tests on 28 metals, its plasma frequencies missed the measured ones by 13% in the median and were mostly too high, most of all in the magnets Fe and FeSn, at 1.7 and 2.6 times the measured."}, "notes": ["BoltzTraP2 interpolated the bands from 448 irreducible k-points. The sums over the Fermi surface are at 300 K, without spin–orbit coupling. The plasma frequency is Drude's, unscreened. All electrons are taken to have one mean free path λ, which isn't calculated. Correlations that make electrons heavier are left out."], "values": {"plasma_frequency_eV": 3.2, "rms_fermi_velocity_1e5_m_per_s": 4.29, "resistivity_times_mean_free_path_1e-16_ohm_m2": 22.3, "lowest_plasma_frequency_eV": 1.66, "highest_plasma_frequency_eV": 3.93, "resistivity_times_mean_free_path_along_best_axis_1e-16_ohm_m2": 15.4, "resistivity_times_mean_free_path_along_worst_axis_1e-16_ohm_m2": 71.0}, "structure": {"cell": {"a": 4.231, "b": 4.373, "c": 11.143}, "sites": [["Ca", "1a", 0, 0, 0], ["Ca", "1b", 0, 0.5, 0.4923], ["Ca", "1c", 0.5, 0, 0.2723], ["Ca", "1d", 0.5, 0.5, 0.7908], ["Zn", "1a", 0, 0, 0.7023], ["Zn", "1b", 0, 0.5, 0.1943], ["Zn", "1c", 0.5, 0, 0.5801], ["Si", "1d", 0.5, 0.5, 0.0714]], "relaxed_in": "r²SCAN", "starting_structure": "a calculated one from the Alexandria database"}, "ground_state": {"method": "r²SCAN", "program": "dft", "energy_above_hull_meV_per_atom": 46, "magnetic_order": "none"}, "notes_on_the_results": {"notes": ["The plasma frequency is 3.93 eV along a, 3.55 along b and 1.66 along c, with a root mean square of 3.20. On their own k-mesh, these sums have 0.55 states per eV and atom at the Fermi level.", "The resistivity times λ is 15.4 × 10⁻¹⁶ Ω m² along a, 18.0 along b and 71.0 along c, with a harmonic mean of 22.3."]}, "run_times": {"this_property": ["r²SCAN single point with band energies (8 atoms, 240 k-points, bands at 72 k-points): 31 s on 4 vCPUs (AMD EPYC).", "r²SCAN single point with band energies, 4 runs (8 atoms, 240 k-points): from 14 s (bands at 180 k-points) to 20 s (bands at 448 k-points) on 16 vCPUs (AMD EPYC), summing to 69 s.", "BoltzTraP2, band interpolation and Boltzmann transport, 3 runs (8 atoms): from 3 s (6 bands, 72 irreducible k-points) to 4 s (7 bands, 448 irreducible k-points) on 4 vCPUs (AMD EPYC), summing to 11 s.", "Together these used 21 vCPU-minutes."]}}